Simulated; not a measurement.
{"formula": "LiAgGeF6", "space_group": "P-31c", "property": "Bader charges", "method": {"name": "r²SCAN, with Bader's analysis of the density", "program": "our DFT code", "known_error": "In our tests on over 100 crystals, our DFT code's and VASP's mean charges of an element differed by 0.01 e in the median, and by about 0.3 e at most, in perchlorates, where our DFT code's match a calculation with all the electrons."}, "notes": ["A Bader charge is not an oxidation state: in a salt it's usually smaller, and in an alloy it also counts how the atoms share the space.", "Our own script averages the atoms' charges, and gives any maximum of the density on a bond between two like atoms of a non-metal or metalloid to those atoms.", "The remaining notes are on the crystal's structure and ground state.", "r²SCAN puts Cu's and Ag's filled d levels too high, so such a compound's gap is typically 1 to 2 eV too narrow, and can close."], "values": {"mean_charges_e": {"Li": 0.92, "Ag": 0.85, "Ge": 2.79, "F": -0.76}, "mean_basin_volumes_Å3": {"Li": 2.9, "Ag": 20.4, "Ge": 5.5, "F": 14.5}}, "structure": {"cell": {"a": 5.09, "c": 10.406}, "sites": [["Li", "2c", "1/3", "2/3", 0.25], ["Ag", "2b", 0, 0, 0], ["Ge", "2d", "2/3", "1/3", 0.25], ["F", "12i", 0.0308, 0.3858, 0.6516]], "relaxed_in": "r²SCAN", "starting_structure": "a calculated one from the Alexandria database"}, "ground_state": {"method": "r²SCAN", "program": "our DFT code", "energy_above_hull_meV_per_atom": 7, "magnetic_order": "none"}, "run_times": {"this_property": ["Our DFT code, r²SCAN single point with Bader charges (18 atoms, 256 k-points): 37 s on 4 vCPUs (Intel Xeon)."]}}